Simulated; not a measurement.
{"formula": "Ba2Pd6SnSb", "space_group": "C2/m", "property": "electric field gradients and quadrupole couplings", "method": {"name": "r²SCAN", "program": "our DFT code", "known_error": "In our tests on 74 crystals, 83 quadrupole couplings of various elements lay typically 10% from the measured ones, and within 25% four times in five, though small ones can be far off."}, "notes": ["The gradients are for atoms at rest. Vzz is the tensor's principal value of largest size. A coupling is the size of eQVzz/h, for the isotope's tabulated quadrupole moment Q (Stone, IAEA, INDC(NDS)-0833, 2021). A site's number counts its element's sites in the structure's order.", "Spin–orbit coupling is left out, which can move the gradients at and beside Sn and Sb. In our tests it moved some heavy elements' by next to nothing, and Bi's in Bi₂Se₃ by over half."], "caution": "Some of these results are doubtful; see the notes after them.", "values": {"sites": {"Ba": {"Vzz_1e21_V_per_m2": 4.36, "asymmetry": 0.31, "isotope": "137Ba", "quadrupole_coupling_size_MHz": 24.9, "highest_NQR_line_MHz": 12.6}, "Pd1": {"Vzz_1e21_V_per_m2": -7.83, "asymmetry": 0.38, "isotope": "105Pd", "quadrupole_coupling_size_MHz": 125, "highest_NQR_line_MHz": 36.5}, "Pd2": {"Vzz_1e21_V_per_m2": -7.29, "asymmetry": 0.21, "isotope": "105Pd", "quadrupole_coupling_size_MHz": 116, "highest_NQR_line_MHz": 34.6}, "Sn": {"Vzz_1e21_V_per_m2": -19.3, "asymmetry": 0.53}, "Sb": {"Vzz_1e21_V_per_m2": 9.47, "asymmetry": 0.54, "Vzz_axis": "at 75° to its shortest bond (to Pd)", "isotope": "121Sb", "quadrupole_coupling_size_MHz": 124, "highest_NQR_line_MHz": 35.5}}}, "structure": {"cell": {"a": 12.924, "b": 5.769, "c": 8.765, "beta": 132.64}, "sites": [["Ba", "4i", 0.2496, 0, 0.7912], ["Pd", "4i", 0.2488, 0, 0.388], ["Pd", "8j", 0.0261, 0.2473, 0.2772], ["Sn", "2a", 0, 0, 0], ["Sb", "2d", 0, 0.5, 0.5]], "relaxed_in": "r²SCAN", "starting_structure": "a calculated one from the Alexandria database"}, "ground_state": {"method": "r²SCAN", "program": "our DFT code", "energy_above_hull_meV_per_atom": 39, "magnetic_order": "none"}, "notes_on_the_results": {"notes": ["By Löwdin's projections, Sb's p orbital along the axis of Vzz holds 1.17 electrons, and the two across it 1.22 each on average. These counts move charge from anions to cations, so they compare only between sites with like neighbours, and to about 0.03 electron. In our tests an imbalance of under 0.2 electron followed the gradient poorly.", "The gradient at Pd1 and Pd2 is what is left of large parts that cancel. In our repeats of gradients over 0.3 × 10²¹ V/m² that passed our other checks, our DFT code's and VASP's sizes differed by over a quarter at 3 of 36 sites of Pd and 12 of 55 of Pt.", "At Ba, Pd1, Pd2 and Sn, a coarser mesh of k-points may change the gradient by up to a quarter, or by 0.04 × 10²¹ V/m² where it is small."]}, "run_times": {"this_property": ["Our DFT code, r²SCAN single point with electric field gradients, 2 runs (10 atoms): 21 s (768 k-points) and 42 s (1,792 k-points) on 16 vCPUs (AMD EPYC).", "Our DFT code, r²SCAN single point (10 atoms, 360 k-points): 25 s on 16 vCPUs (AMD EPYC).", "Together these used 23 vCPU-minutes."]}}